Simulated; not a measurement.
{"series": "Capture at the levels of Mn_Ga–Li_i in wurtzite GaN", "what_changes": "the charge", "about": "These values are gathered from the members' own records, and the series may have further members that aren't given here. A pair of members is compared in the methods that have both. The methods disagree on it if two put it in opposite orders, each by more than any stated margin, and it's otherwise too close to tell if one is within that margin. Signs are counted likewise. A percentage is null where the mean size is within the margin. Agreement between methods doesn't show that they're right.", "quantities": [{"quantity": "the level above the valence band, in eV", "methods_and_checks": ["DFT, in supercells of 120 to 224 sites, with the screened hybrid HSE06, r²SCAN with 1/ε∞ of exact exchange (DD-r²SCAN), the middle-range hybrid HISS and plain r²SCAN. Each has its own band edges and its own curves, along the line between the two charges' minima. A small v is a vacancy. HSE06's levels passed their lab check, missing 55 measured ones, mostly in Si, Ge and GaN, by 0.13 eV on average (10% of the gap), while HISS's and r²SCAN's failed it. HSE06's differences within a host missed by 0.14 eV, nearly their own mean size, its only three in oxides were about 0.4 eV too shallow, and no gate oxide or silicon nitride was checked."], "members": [{"member": "(+2/+1)", "note": "Its own record has further notes.", "HSE06": 0.51, "DD-r²SCAN": 0.67, "HISS": 0.5, "r²SCAN": 0.45}, {"member": "(+1/0)", "HSE06": 1.11, "DD-r²SCAN": 1.25, "HISS": 1.16, "r²SCAN": 0.93}], "agreement": {"margin": 0.03, "all methods": {"on_each_member's_sign": {"disagree": 0}, "on_each_pair's_order": {"disagree": 0}}, "DD-r²SCAN against HSE06": {"on_each_member's_sign": {"disagree": 0}, "on_each_pair's_order": {"disagree": 0}, "mean_difference": 0.15, "mean_absolute_difference_as_percent_of_the_mean_size": 18.5, "mean_absolute_difference_in_changes_between_members_as_percent_of_their_mean_size": 3.3}, "HISS against HSE06": {"on_each_member's_sign": {"disagree": 0}, "on_each_pair's_order": {"disagree": 0}, "mean_difference": 0.02, "mean_absolute_difference_as_percent_of_the_mean_size": 3.7, "mean_absolute_difference_in_changes_between_members_as_percent_of_their_mean_size": 10.0}, "r²SCAN against HSE06": {"on_each_member's_sign": {"disagree": 0}, "on_each_pair's_order": {"disagree": 0}, "mean_difference": -0.12, "mean_absolute_difference_as_percent_of_the_mean_size": 14.8, "mean_absolute_difference_in_changes_between_members_as_percent_of_their_mean_size": 20.0}}}, {"quantity": "the mean of the two charges' relaxation energies, in eV", "methods_and_checks": ["DFT, in supercells of 120 to 224 sites, with the screened hybrid HSE06, r²SCAN with 1/ε∞ of exact exchange (DD-r²SCAN), the middle-range hybrid HISS and plain r²SCAN. Each has its own band edges and its own curves, along the line between the two charges' minima. A small v is a vacancy. These missed their lab check: 20 in HSE06, mostly in GaN, were too large by 0.17 eV on average (53% of their mean), as an offset and not a factor, though changes within a host were good to 28%."], "members": [{"member": "(+2/+1)", "note": "Its own record has further notes.", "DD-r²SCAN": 0.64, "HISS": 0.66, "r²SCAN": 0.59}, {"member": "(+1/0)", "HSE06": 0.7, "DD-r²SCAN": 0.69, "HISS": 0.77, "r²SCAN": 0.6}]}, {"quantity": "the classical barrier to capturing an electron, in eV, where the level is in the gap and the curves give one under 2.5", "methods_and_checks": ["DFT, in supercells of 120 to 224 sites, with the screened hybrid HSE06, r²SCAN with 1/ε∞ of exact exchange (DD-r²SCAN), the middle-range hybrid HISS and plain r²SCAN. Each has its own band edges and its own curves, along the line between the two charges' minima. A small v is a vacancy. These missed their lab check: half of 16 in HSE06 were 0.12 to 2.3 eV where the measured activation energy is under 0.09, so a high one doesn't show that the real capture is slow."], "members": [{"member": "(+2/+1)", "note": "Its own record has further notes. HSE06's, DD-r²SCAN's and r²SCAN's rest on an extended curve."}, {"member": "(+1/0)"}]}, {"quantity": "the classical barrier to capturing a hole, in eV, where the level is in the gap and the curves give one under 2.5", "methods_and_checks": ["DFT, in supercells of 120 to 224 sites, with the screened hybrid HSE06, r²SCAN with 1/ε∞ of exact exchange (DD-r²SCAN), the middle-range hybrid HISS and plain r²SCAN. Each has its own band edges and its own curves, along the line between the two charges' minima. A small v is a vacancy. These missed their lab check: half of 16 in HSE06 were 0.12 to 2.3 eV where the measured activation energy is under 0.09, so a high one doesn't show that the real capture is slow."], "members": [{"member": "(+2/+1)", "note": "Its own record has further notes.", "HSE06": 0.0, "DD-r²SCAN": 0.01, "HISS": 0.0, "r²SCAN": 0.01}, {"member": "(+1/0)", "note": "HSE06's, DD-r²SCAN's, HISS's and r²SCAN's rest on an extended curve.", "HISS": 0.09, "r²SCAN": 0.07}]}]}